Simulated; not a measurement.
{"subject": "Diffusion of Ar along the Σ5 (310)[001] symmetric tilt boundary of Mo (bcc)", "series": ["Solutes and the host's own atoms diffusing along the Σ5 (310)[001] symmetric tilt boundary of Mo (bcc), in which the moving element changes", "Diffusion of Ar along grain boundaries of Mo (bcc), in which the boundary changes", "Diffusion of Ar along the Σ5 (310)[001] symmetric tilt boundary of metals, in which the host changes"], "method": "Plane-wave PAW r²SCAN, at a cutoff of 450 eV, with no spin–orbit coupling, zero-point energy, tunnelling or entropy. The periodic cell has 130 sites and one defect, 9.3 Å from its images. Its size is fixed, as are the atoms at its second boundary, 13.2 Å away. The perfect crystal's cell has 128 sites, and meshes that are about as dense. A learned potential proposed the defect's forms and the hops between them, some of several atoms at once, within about 4.5 Å of the boundary. An optimiser of ours then relaxed on r²SCAN's forces the forms that might be lowest, and the forms and saddles of the lowest routes, aiming at 0.03 eV/Å, on 5 k-points and with a Gaussian smearing of 0.25 eV. Those runs had no spin. It passed by those of the host's hops that the potential, corrected by the case's DFT results, put about 0.3 eV or more under their route's top. Hops in which atoms pass from site to site in a ring round the cell were left out. Each relaxed hop was traced from end to end, in steps that move no atom by more than about 1 Å, so a short one may have no points but its ends and its top. No frequencies were calculated. Each energy is a single point on 26 k-points, with a search for lower electronic states, extrapolated from a smearing of 0.15 eV. There the program solves a few k-points and interpolates to the rest, and the search's trials take a coarser mesh. The other methods are such single points on r²SCAN's deciding structures, on 26 k-points, scaled to their own volume of Mo: PBEsol (330 eV, lengths × 0.9932) and RPBE (330 eV, lengths × 1.008). Lengths, charges and moments are r²SCAN's. A route is a chain of hops that carries Ar on without end, at least partly along the named direction, and its migration barrier is its highest point over that defect's lowest form. A guest and its vacancy or extra atom travel together, within about half the cell's width, so routes on which they part are left out. Each activation energy counts from the lowest state in its own cell, so where the boundary binds the mover it can have a higher one than the crystal and still carry more. An activation energy adds the cost of forming that defect from the lowest state of Ar in the same cell, with the host's atoms taken from or given to the perfect crystal.", "known_errors": "In random cases without a gap, a second search, twice as hard and on another potential, changed the easiest direction's value by 0.03 eV on average (2% of the mean value), and by over 0.1 eV in 4 of 32, and the other direction's by 0.02 eV on average (1% of the mean value), and by over 0.1 eV in 3 of 32. In tests, mostly of metals' grain boundaries, a new search in a cell of about twice the area changed the easiest direction's value by 0.15 eV on average (8% of the mean value), and by over 0.1 eV in 7 of 12, and the other direction's by 0.13 eV on average (6% of the mean value), and by over 0.1 eV in 3 of 11. One ordered boundary or interface at 0 K isn't a real one, which is more disordered and has many routes.", "lab_check": "This sort missed its lab check, of activation energies in metals. Differences between guests in one metal were off by 0.41 eV, or 148% of their measured size. Differences between metals' self-diffusion were off by 0.50 eV, or 54% of their measured size. Most guests' measurements are of the triple product, which includes segregation, and were compared with the route's top over the guest in the perfect crystal. The median of three of our higher-energy boundaries stood for a polycrystal. Each was taken in its easiest direction, though a real polycrystal needs the harder ones too.", "clean_boundary": {"method": "r²SCAN", "crystal": "bcc", "sigma": 5, "disorientation_deg": 36.87, "energy_J_m2": 1.835, "excess_volume_A": 0.24, "work_of_separation_J_m2": 4.91, "roomiest_hole_radius_A": 2.19, "roomiest_hole_radius_in_the_bulk_A": 1.76, "repeat_in_coincidence_cells": 1, "found_by": "A search of 1,734 trials on interatomic potentials, ranked by the learned PET-MAD, varied the grains' slide, the boundary's number of atoms and its repeat, at the crystal's composition. r²SCAN relaxed the lowest candidates, and this is the lowest of those that ended soundly, or the simplest that ties with it."}, "in_the_perfect_crystal": [{"defect": "Ar on a site", "searched": {"PET-MAD": {"starts": 5, "forms": 1}, "r²SCAN": {"forms": 1}}, "forms": [{"form": "A", "Ar": {"neighbours_A": {"Mo": [2.77, 2.77, 2.77, 2.78, 2.78, 2.78, 2.78, 2.78, 3.2, 3.2, 3.2, 3.2, 3.2, 3.2]}, "next_atom_beyond_those_A": 4.46, "Voronoi_volume_A3": 16.5, "from_the_nearest_Mo_site_A": 0.0, "Bader_charge_e": -0.3}, "over_the_lowest_form_eV": {"r²SCAN": 0.0}}], "lowest_form_over_the_lowest_state_of_Ar_here_eV": {"r²SCAN": 0.0, "PBEsol": 0.0, "RPBE": 0.0}}, {"defect": "Ar in place of Mo, with one Mo vacancy", "searched": {"PET-MAD": {"starts": 25, "forms": 6, "paths": 12}, "r²SCAN": {"forms": 2, "paths": 1}}, "forms": [{"form": "A", "Ar": {"neighbours_A": {"Mo": [2.7, 2.7, 2.7, 2.7, 2.71, 2.71]}, "next_atom_beyond_those_A": 3.45, "Voronoi_volume_A3": 20.2, "from_the_nearest_Mo_site_A": 1.36, "Bader_charge_e": -0.22}, "emptiest_Mo_site_before_it_was_emptied": {"neighbours_A": {"Mo": [2.73, 2.73, 2.73, 2.73, 2.73, 2.73, 2.73, 2.73, 3.15, 3.15, 3.15, 3.15, 3.15, 3.15]}, "next_atom_beyond_those_A": 4.46, "Voronoi_volume_A3": 15.6}, "nearest_atom_to_that_site_now_A": 1.37, "Ar_to_that_A": 1.37, "over_the_lowest_form_eV": {"r²SCAN": 0.0}}, {"form": "B", "Ar": {"neighbours_A": {"Mo": [2.71, 2.72, 2.77, 2.78, 2.79, 2.79, 2.85, 2.85, 3.14, 3.15, 3.2, 3.2, 3.25, 3.26]}, "next_atom_beyond_those_A": 4.4, "Voronoi_volume_A3": 16.5, "from_the_nearest_Mo_site_A": 0.1, "Bader_charge_e": -0.29}, "emptiest_Mo_site_before_it_was_emptied": {"neighbours_A": {"Mo": [2.73, 2.73, 2.73, 2.73, 2.73, 2.73, 2.73, 2.73, 3.15, 3.15, 3.15, 3.15, 3.15, 3.15]}, "next_atom_beyond_those_A": 4.46, "Voronoi_volume_A3": 15.6}, "nearest_atom_to_that_site_now_A": 2.68, "Ar_to_that_A": 4.36, "over_the_lowest_form_eV": {"r²SCAN": 1.9}}], "lowest_form_over_the_lowest_state_of_Ar_here_eV": {"r²SCAN": 1.16, "PBEsol": 1.44, "RPBE": 1.12}, "main_hops": [{"hop": 1, "between_forms": ["A", "B"], "atoms_that_move_A": [["Mo", 2.7], ["Ar", 1.29]], "Ar_at_the_top": {"neighbours_A": {"Mo": [2.61, 2.62, 2.71, 2.75, 2.88, 2.93, 3.03, 3.04, 3.05, 3.05, 3.27]}, "next_atom_beyond_those_A": 3.46, "Voronoi_volume_A3": 17.3, "Bader_charge_e": -0.27}, "top_over_its_two_ends_eV": {"r²SCAN": [2.59, 0.7]}, "top_over_the_lowest_form_eV": {"r²SCAN": 2.59}}], "lowest_route_in_any_direction": {"hops_in_a_repeat": 4, "repeat_A": 3.15, "highest_hop": 1, "migration_barrier_eV": {"r²SCAN": 2.59, "PBEsol": 2.35, "RPBE": 2.33}}}, {"defect": "Ar as an interstitial, or on a site beside an interstitial Mo atom", "searched": {"PET-MAD": {"starts": 46, "forms": 4, "paths": 310}, "r²SCAN": {"forms": 1, "paths": 4, "further_tops_looked_at": 11}}, "forms": [{"form": "A", "Ar": {"neighbours_A": {"Mo": [2.21, 2.21, 2.21, 2.21]}, "next_atom_beyond_those_A": 2.91, "Voronoi_volume_A3": 13.0, "from_the_nearest_Mo_site_A": 1.76, "Bader_charge_e": -0.53}, "over_the_lowest_form_eV": {"r²SCAN": 0.0}}], "lowest_form_over_the_lowest_state_of_Ar_here_eV": {"r²SCAN": 4.26, "PBEsol": 4.33, "RPBE": 4.32}, "main_hops": [{"hop": 1, "between_forms": ["A", "A"], "atoms_that_move_A": [["Ar", 1.11]], "Ar_at_the_top": {"neighbours_A": {"Mo": [2.19, 2.19, 2.19, 2.46, 2.46]}, "next_atom_beyond_those_A": 2.98, "Voronoi_volume_A3": 13.1, "Bader_charge_e": -0.53}, "top_over_its_two_ends_eV": {"r²SCAN": [0.21, 0.21]}, "top_over_the_lowest_form_eV": {"r²SCAN": 0.21}}], "lowest_route_in_any_direction": {"hops_in_a_repeat": 4, "repeat_A": 3.15, "highest_hop": 1, "migration_barrier_eV": {"r²SCAN": 0.21, "PBEsol": 0.19, "RPBE": 0.2}}}], "at_the_boundary": [{"defect": "Ar on a site", "searched": {"PET-MAD": {"starts": 21, "forms": 5}, "r²SCAN": {"forms": 2}}, "forms": [{"form": "A", "Ar": {"height_A": 0.01, "neighbours_A": {"Mo": [2.63, 2.66, 2.68, 2.72, 3.04, 3.07, 3.17, 3.18, 3.26, 3.3, 3.3, 3.34, 3.39, 3.39]}, "next_atom_beyond_those_A": 3.97, "Voronoi_volume_A3": 18.7, "from_the_nearest_Mo_site_A": 0.13, "Bader_charge_e": -0.25}, "over_the_lowest_form_eV": {"r²SCAN": 0.0}}], "lowest_form_over_the_lowest_state_of_Ar_here_eV": {"r²SCAN": 0.0, "PBEsol": 0.0, "RPBE": 0.0}}, {"defect": "Ar in place of Mo, with one Mo vacancy", "searched": {"PET-MAD": {"starts": 167, "forms": 118, "paths": 391}, "r²SCAN": {"forms": 12, "paths": 9, "further_tops_looked_at": 2}}, "forms": [{"form": "A", "Ar": {"height_A": 0.0, "neighbours_A": {"Mo": [2.63, 2.63]}, "next_atom_beyond_those_A": 3.17, "Voronoi_volume_A3": 22.9, "from_the_nearest_Mo_site_A": 1.27, "Bader_charge_e": -0.16}, "emptiest_Mo_site_before_it_was_emptied": {"height_A": 1.19, "neighbours_A": {"Mo": [2.53, 2.63, 2.63, 2.64, 2.73, 2.77, 3.09, 3.09, 3.12, 3.15, 3.15, 3.2, 3.32]}, "next_atom_beyond_those_A": 3.95, "Voronoi_volume_A3": 16.4}, "nearest_atom_to_that_site_now_A": 1.27, "Ar_to_that_A": 1.27, "over_the_lowest_form_eV": {"r²SCAN": 0.0}}, {"form": "B", "Ar": {"height_A": 0.92, "neighbours_A": {"Mo": [2.48, 2.54, 2.56, 2.68, 2.84]}, "next_atom_beyond_those_A": 3.45, "Voronoi_volume_A3": 20.4, "from_the_nearest_Mo_site_A": 1.26, "Bader_charge_e": -0.24}, "emptiest_Mo_site_before_it_was_emptied": {"height_A": 1.19, "neighbours_A": {"Mo": [2.53, 2.63, 2.63, 2.64, 2.73, 2.77, 3.09, 3.09, 3.12, 3.15, 3.15, 3.2, 3.32]}, "next_atom_beyond_those_A": 3.95, "Voronoi_volume_A3": 16.4}, "nearest_atom_to_that_site_now_A": 1.94, "Ar_to_that_A": 1.94, "over_the_lowest_form_eV": {"r²SCAN": 0.91}}, {"form": "C", "Ar": {"height_A": 0.38, "neighbours_A": {"Mo": [2.49, 2.51, 2.57, 2.77]}, "next_atom_beyond_those_A": 3.24, "Voronoi_volume_A3": 21.6, "from_the_nearest_Mo_site_A": 1.35, "Bader_charge_e": -0.21}, "emptiest_Mo_site_before_it_was_emptied": {"height_A": 1.19, "neighbours_A": {"Mo": [2.53, 2.63, 2.63, 2.64, 2.73, 2.77, 3.09, 3.09, 3.12, 3.15, 3.15, 3.2, 3.32]}, "next_atom_beyond_those_A": 3.95, "Voronoi_volume_A3": 16.4}, "nearest_atom_to_that_site_now_A": 1.87, "Ar_to_that_A": 1.87, "over_the_lowest_form_eV": {"r²SCAN": 0.92}}, {"form": "D", "Ar": {"height_A": 1.24, "neighbours_A": {"Mo": [2.54, 2.64, 2.66, 2.68, 3.0, 3.02]}, "next_atom_beyond_those_A": 3.56, "Voronoi_volume_A3": 21.3, "from_the_nearest_Mo_site_A": 1.31, "Bader_charge_e": -0.21}, "emptiest_Mo_site_before_it_was_emptied": {"height_A": 2.11, "neighbours_A": {"Mo": [2.63, 2.64, 2.7, 2.72, 2.73, 2.74, 2.77, 2.99, 3.12, 3.15, 3.15, 3.15, 3.17]}, "next_atom_beyond_those_A": 3.95, "Voronoi_volume_A3": 16.0}, "nearest_atom_to_that_site_now_A": 1.57, "Ar_to_that_A": 1.57, "over_the_lowest_form_eV": {"r²SCAN": 0.95}}, {"form": "E", "Ar": {"height_A": 0.04, "neighbours_A": {"Mo": [2.53, 2.65, 2.69, 2.75]}, "next_atom_beyond_those_A": 3.05, "Voronoi_volume_A3": 18.7, "from_the_nearest_Mo_site_A": 0.16, "Bader_charge_e": -0.25}, "emptiest_Mo_site_before_it_was_emptied": {"height_A": 0.0, "neighbours_A": {"Mo": [2.63, 2.63, 2.63, 2.63, 2.99, 2.99, 3.09, 3.09, 3.15, 3.15, 3.2, 3.2, 3.29, 3.29]}, "next_atom_beyond_those_A": 4.19, "Voronoi_volume_A3": 17.3}, "nearest_atom_to_that_site_now_A": 2.37, "Ar_to_that_A": 5.13, "over_the_lowest_form_eV": {"r²SCAN": 2.12}}], "lowest_form_over_the_lowest_state_of_Ar_here_eV": {"r²SCAN": 0.13, "PBEsol": 0.3, "RPBE": 0.03}, "main_hops": [{"hop": 1, "between_forms": ["C", "D"], "atoms_that_move_A": [["Mo", 2.89], ["Ar", 1.25]], "Ar_at_the_top": {"height_A": 1.09, "neighbours_A": {"Mo": [2.61, 2.63, 2.64]}, "next_atom_beyond_those_A": 2.97, "Voronoi_volume_A3": 21.8, "Bader_charge_e": -0.22}, "top_over_its_two_ends_eV": {"r²SCAN": [1.49, 1.46]}, "top_over_the_lowest_form_eV": {"r²SCAN": 2.41}}, {"hop": 2, "between_forms": ["B", "D"], "atoms_that_move_A": [["Mo", 2.8], ["Ar", 1.52]], "Ar_at_the_top": {"height_A": 1.1, "neighbours_A": {"Mo": [2.42, 2.54, 2.57]}, "next_atom_beyond_those_A": 2.92, "Voronoi_volume_A3": 17.9, "Bader_charge_e": -0.29}, "top_over_its_two_ends_eV": {"r²SCAN": [1.56, 1.52]}, "top_over_the_lowest_form_eV": {"r²SCAN": 2.47}}, {"hop": 3, "between_forms": ["one that isn't listed", "one that isn't listed"], "atoms_that_move_A": [["Mo", 3.12], ["Ar", 1.09]], "Ar_at_the_top": {"height_A": 0.86, "neighbours_A": {"Mo": [2.42, 2.51, 2.67, 2.78, 2.95]}, "next_atom_beyond_those_A": 3.18, "Voronoi_volume_A3": 19.3, "Bader_charge_e": -0.27}, "top_over_the_lowest_form_eV": {"r²SCAN": 2.66}}, {"hop": 4, "between_forms": ["E", "C"], "atoms_that_move_A": [["Mo", 2.28], ["Ar", 1.23]], "Ar_at_the_top": {"height_A": 0.16, "neighbours_A": {"Mo": [2.56, 2.58, 2.7, 2.7]}, "next_atom_beyond_those_A": 3.15, "Voronoi_volume_A3": 19.5, "Bader_charge_e": -0.24}, "top_over_its_two_ends_eV": {"r²SCAN": [0.57, 1.77]}, "top_over_the_lowest_form_eV": {"r²SCAN": 2.7}}], "lowest_route_along_[001]": {"hops_in_a_repeat": 7, "repeat_A": {"[001]": 3.15, "[1-30]": 0.0}, "highest_hop": 2, "migration_barrier_eV": {"r²SCAN": 2.47, "PBEsol": 2.21, "RPBE": 2.35}}, "lowest_route_along_[1-30]": {"hops_in_a_repeat": 14, "repeat_A": {"[001]": 1.58, "[1-30]": 4.98}, "highest_hop": 4, "migration_barrier_eV": {"r²SCAN": 2.7, "PBEsol": 2.67, "RPBE": 2.63}}}, {"defect": "Ar as an interstitial, or on a site beside an interstitial Mo atom", "searched": {"PET-MAD": {"starts": 155, "forms": 35, "paths": 331}, "r²SCAN": {"forms": 4, "paths": 5, "further_tops_looked_at": 11}}, "forms": [{"form": "A", "Ar": {"height_A": 0.02, "neighbours_A": {"Mo": [2.46, 2.48, 2.51, 2.53, 2.6, 2.82]}, "next_atom_beyond_those_A": 3.22, "Voronoi_volume_A3": 16.5, "from_the_nearest_Mo_site_A": 1.54, "Bader_charge_e": -0.32}, "host_atoms_well_off_their_sites": 2, "over_the_lowest_form_eV": {"r²SCAN": 0.0}}, {"form": "B", "Ar": {"height_A": 0.95, "neighbours_A": {"Mo": [2.38, 2.4, 2.46, 2.49, 2.66, 2.8]}, "next_atom_beyond_those_A": 3.08, "Voronoi_volume_A3": 15.9, "from_the_nearest_Mo_site_A": 1.36, "Bader_charge_e": -0.36}, "host_atoms_well_off_their_sites": 1, "over_the_lowest_form_eV": {"r²SCAN": 0.4}}, {"form": "C", "Ar": {"height_A": 0.94, "neighbours_A": {"Mo": [2.43, 2.46, 2.48, 2.5, 2.58]}, "next_atom_beyond_those_A": 3.0, "Voronoi_volume_A3": 16.3, "from_the_nearest_Mo_site_A": 1.38, "Bader_charge_e": -0.33}, "host_atoms_well_off_their_sites": 1, "over_the_lowest_form_eV": {"r²SCAN": 0.44}}], "lowest_form_over_the_lowest_state_of_Ar_here_eV": {"r²SCAN": 1.24, "PBEsol": 1.13, "RPBE": 1.26}, "main_hops": [{"hop": 1, "between_forms": ["B", "B"], "atoms_that_move_A": [["Ar", 2.37], ["Mo", 1.36], ["Mo", 1.36], ["Mo", 0.84]], "Ar_at_the_top": {"height_A": 0.05, "neighbours_A": {"Mo": [2.31, 2.32, 2.4, 2.52, 2.59]}, "next_atom_beyond_those_A": 3.2, "Voronoi_volume_A3": 16.0, "Bader_charge_e": -0.34}, "top_over_its_two_ends_eV": {"r²SCAN": [0.54, 0.54]}, "top_over_the_lowest_form_eV": {"r²SCAN": 0.94}}, {"hop": 2, "between_forms": ["A", "C"], "atoms_that_move_A": [["Ar", 2.85], ["Mo", 1.27], ["Mo", 0.97], ["Mo", 0.8]], "Ar_at_the_top": {"height_A": 0.44, "neighbours_A": {"Mo": [2.34, 2.34, 2.38, 2.39]}, "next_atom_beyond_those_A": 2.69, "Voronoi_volume_A3": 14.4, "Bader_charge_e": -0.45}, "top_over_its_two_ends_eV": {"r²SCAN": [1.08, 0.64]}, "top_over_the_lowest_form_eV": {"r²SCAN": 1.08}}], "lowest_route_along_[001]": {"hops_in_a_repeat": 3, "repeat_A": {"[001]": 3.15, "[1-30]": 0.0}, "highest_hop": 1, "migration_barrier_eV": {"r²SCAN": 0.94, "PBEsol": 0.9, "RPBE": 0.92}}, "lowest_route_along_[1-30]": {"hops_in_a_repeat": 3, "repeat_A": {"[001]": 1.58, "[1-30]": 4.98}, "highest_hop": 2, "migration_barrier_eV": {"r²SCAN": 1.08, "PBEsol": 0.93, "RPBE": 1.04}}}], "result": {"in the perfect crystal": {"carried_in_r²SCAN_by": "Ar in place of Mo, with one Mo vacancy", "activation_energy_eV": {"r²SCAN": 3.76, "PBEsol": 3.79, "RPBE": 3.45}}, "along [001]": {"carried_in_r²SCAN_by": "Ar as an interstitial, or on a site beside an interstitial Mo atom", "activation_energy_eV": {"r²SCAN": 2.18, "PBEsol": 2.03, "RPBE": 2.17}}, "along [1-30]": {"carried_in_r²SCAN_by": "Ar as an interstitial, or on a site beside an interstitial Mo atom", "activation_energy_eV": {"r²SCAN": 2.32, "PBEsol": 2.06, "RPBE": 2.3}}, "segregation_energy_eV_negative_if_bound": {"r²SCAN": -1.83, "PBEsol": -1.5, "RPBE": -1.6}, "easiest_top_over_the_lowest_state_in_the_perfect_crystal_eV": {"r²SCAN": 0.35, "PBEsol": 0.53, "RPBE": 0.58}, "easiest_direction_less_the_perfect_crystal_eV": {"r²SCAN": -1.57, "PBEsol": -1.76, "RPBE": -1.28}, "agreement": "The methods agree on the sign. In r²SCAN, PBEsol and RPBE the activation energy is lower along the boundary. They span 0.48 eV, or 27% of the largest.", "with_the_segregation_energy_counted": {"about": "That difference plus the segregation energy is the change in the activation energy of the flux of Ar, while it's dilute and in equilibrium with the perfect crystal. A strongly bound one soon fills its sites, and then gains less.", "easiest_direction_less_the_perfect_crystal_eV": {"r²SCAN": -3.4, "PBEsol": -3.26, "RPBE": -2.87}, "agreement": "The methods agree on the sign. In r²SCAN, PBEsol and RPBE that flux has a lower activation energy along the boundary. They span 0.53 eV, or 16% of the largest."}, "log10_rates": {"about": "The common logarithm of (kT/h) exp(−E/kT), per second, with that activation energy as E. The prefactor is assumed, and entropies and correlation are left out, so it may be off by a few powers of ten.", "at_100_C": {"easiest direction": {"r²SCAN": -16.6, "PBEsol": -14.5, "RPBE": -16.4, "spread": 2.1}, "perfect crystal": {"r²SCAN": -37.9, "PBEsol": -38.3, "RPBE": -33.7, "spread": 4.6}}, "at_400_C": {"easiest direction": {"r²SCAN": -3.2, "PBEsol": -2.1, "RPBE": -3.1, "spread": 1.1}, "perfect crystal": {"r²SCAN": -15.0, "PBEsol": -15.2, "RPBE": -12.7, "spread": 2.5}}}}, "structures": {"of": "Ar as an interstitial, or on a site beside an interstitial Mo atom, at the boundary, relaxed in r²SCAN", "cell_A": [[7.8769, 4.9818, 0.0], [-7.8769, 4.9818, 0.0], [0.0, 0.0, 26.3914]], "boundary_at_z_A": 13.2, "symbols": "Mo Mo Mo Mo Mo Mo Mo Mo Mo Mo Mo Mo Mo Mo Mo Mo Mo Mo Mo Mo Mo Mo Mo Mo Mo Mo Mo Mo Mo Mo Mo Mo Mo Mo Mo Mo Mo Mo Mo Mo Mo Mo Mo Mo Mo Mo Mo Mo Mo Mo Mo Mo Mo Mo Mo Mo Mo Mo Mo Mo Mo Mo Mo Mo Mo Mo Mo Mo Mo Mo Mo Mo Mo Mo Mo Mo Mo Mo Mo Mo Mo Mo Mo Mo Mo Mo Mo Mo Mo Mo Mo Mo Mo Mo Mo Mo Mo Mo Mo Mo Mo Mo Mo Mo Mo Mo Mo Mo Mo Mo Mo Mo Mo Mo Mo Mo Mo Mo Mo Mo Mo Mo Mo Mo Mo Mo Mo Mo Mo Mo Ar", "lowest_form_A": [[-3.15, 9.43, 0.0], [-3.57, 6.48, 1.19], [-2.73, 6.48, 25.2], [0.0, 9.43, 0.0], [-0.42, 6.48, 1.19], [0.42, 6.48, 25.2], [1.58, 4.44, 0.0], [1.15, 1.5, 1.19], [2.0, 1.5, 25.2], [3.15, 9.43, 0.0], [2.73, 6.48, 1.19], [3.57, 6.48, 25.2], [6.3, 9.43, 0.0], [5.88, 6.48, 1.19], [6.72, 6.48, 25.2], [-1.91, 8.48, 2.09], [-1.94, 5.48, 3.09], [-3.52, 7.49, 4.09], [-1.96, 9.48, 5.07], [-1.97, 6.49, 6.05], [-3.56, 8.5, 7.06], [-3.58, 5.5, 8.02], [-2.01, 7.5, 9.01], [-0.45, 9.5, 10.05], [-2.04, 8.46, 11.98], [-0.73, 5.82, 13.5], [-1.14, 8.52, 14.42], [-2.66, 6.47, 15.52], [-2.74, 9.45, 16.38], [-1.14, 7.45, 17.38], [-2.72, 5.45, 18.37], [-2.74, 8.45, 19.34], [-1.17, 6.46, 20.34], [-1.19, 9.45, 21.33], [-2.77, 7.46, 22.3], [-4.36, 5.46, 23.31], [-1.24, 8.47, 24.3], [1.24, 8.48, 2.1], [1.21, 5.48, 3.09], [-0.38, 7.49, 4.09], [1.19, 9.48, 5.06], [1.18, 6.5, 6.05], [-0.42, 8.49, 7.06], [-0.42, 5.5, 8.04], [1.14, 7.5, 9.02], [2.67, 9.48, 10.01], [-0.44, 6.47, 10.99], [0.99, 8.42, 12.04], [1.8, 5.62, 13.23], [2.14, 8.46, 14.44], [0.53, 6.5, 15.49], [0.46, 9.44, 16.37], [2.03, 7.45, 17.39], [0.43, 5.45, 18.36], [0.42, 8.46, 19.35], [1.98, 6.45, 20.34], [1.96, 9.45, 21.32], [0.38, 7.47, 22.31], [-1.21, 5.46, 23.3], [1.91, 8.47, 24.3], [2.82, 3.5, 2.09], [2.78, 0.5, 3.09], [1.2, 2.51, 4.09], [2.77, 4.5, 5.06], [2.75, 1.51, 6.05], [1.16, 3.52, 7.04], [1.14, 0.52, 8.03], [2.73, 2.52, 9.01], [4.32, 4.54, 10.03], [1.05, 1.58, 10.91], [2.71, 3.55, 11.95], [2.26, 0.72, 12.85], [3.62, 3.44, 14.41], [2.01, 1.42, 15.4], [2.02, 4.45, 16.34], [3.59, 2.46, 17.38], [2.0, 0.47, 18.35], [2.0, 3.47, 19.33], [3.55, 1.47, 20.34], [3.54, 4.47, 21.33], [1.95, 2.48, 22.3], [0.37, 0.48, 23.3], [3.49, 3.49, 24.3], [4.39, 8.48, 2.09], [4.36, 5.48, 3.09], [2.78, 7.49, 4.09], [4.34, 9.48, 5.06], [4.33, 6.49, 6.05], [2.74, 8.49, 7.05], [2.73, 5.5, 8.05], [4.29, 7.5, 9.02], [5.84, 9.5, 10.03], [2.76, 6.5, 11.0], [4.13, 8.41, 11.96], [4.68, 5.5, 13.19], [5.5, 8.12, 14.22], [3.6, 6.45, 15.38], [3.63, 9.43, 16.35], [5.17, 7.46, 17.36], [3.58, 5.46, 18.36], [3.57, 8.45, 19.34], [5.13, 6.46, 20.33], [5.12, 9.44, 21.33], [3.53, 7.47, 22.3], [1.94, 5.46, 23.31], [5.06, 8.47, 24.3], [7.54, 8.48, 2.1], [7.51, 5.48, 3.09], [5.93, 7.49, 4.09], [7.49, 9.48, 5.07], [7.48, 6.49, 6.05], [5.88, 8.5, 7.06], [5.88, 5.51, 8.04], [7.43, 7.52, 9.01], [9.02, 9.51, 10.02], [5.85, 6.54, 11.04], [7.35, 8.58, 11.97], [7.59, 5.7, 13.13], [8.49, 8.35, 14.34], [6.71, 6.39, 15.46], [6.78, 9.42, 16.32], [8.32, 7.45, 17.37], [6.73, 5.45, 18.37], [6.72, 8.45, 19.33], [8.28, 6.46, 20.34], [8.27, 9.45, 21.32], [6.68, 7.47, 22.3], [5.1, 5.46, 23.3], [8.21, 8.47, 24.3], [-3.64, 6.52, 10.89], [-3.19, 5.64, 13.21]], "top_of_the_easiest_route_A": [[-3.15, 9.43, 0.0], [-3.57, 6.48, 1.19], [-2.73, 6.48, 25.2], [0.0, 9.43, 0.0], [-0.42, 6.48, 1.19], [0.42, 6.48, 25.2], [1.58, 4.44, 0.0], [1.15, 1.5, 1.19], [2.0, 1.5, 25.2], [3.15, 9.43, 0.0], [2.73, 6.48, 1.19], [3.57, 6.48, 25.2], [6.3, 9.43, 0.0], [5.88, 6.48, 1.19], [6.72, 6.48, 25.2], [-1.88, 8.48, 2.09], [-1.9, 5.47, 3.09], [-3.45, 7.48, 4.09], [-1.87, 9.47, 5.07], [-1.87, 6.48, 6.05], [-3.43, 8.48, 7.05], [-3.42, 5.49, 8.05], [-1.86, 7.49, 9.04], [-0.27, 9.5, 10.02], [-3.4, 6.47, 11.04], [-1.95, 8.62, 11.92], [-1.2, 8.61, 14.47], [-2.9, 6.43, 15.43], [-2.88, 9.49, 16.37], [-1.3, 7.48, 17.35], [-2.86, 5.48, 18.37], [-2.86, 8.47, 19.34], [-1.28, 6.48, 20.34], [-1.28, 9.46, 21.32], [-2.85, 7.48, 22.3], [-4.4, 5.47, 23.31], [-1.27, 8.48, 24.3], [1.27, 8.48, 2.09], [1.25, 5.47, 3.08], [-0.3, 7.48, 4.09], [1.28, 9.47, 5.07], [1.28, 6.48, 6.05], [-0.29, 8.48, 7.06], [-0.28, 5.49, 8.02], [1.29, 7.48, 9.02], [2.87, 9.45, 10.04], [-0.25, 6.44, 10.97], [1.12, 8.46, 12.03], [1.63, 5.58, 13.19], [1.84, 8.52, 14.44], [0.25, 6.46, 15.35], [0.27, 9.52, 16.4], [1.82, 7.45, 17.37], [0.27, 5.48, 18.34], [0.28, 8.47, 19.34], [1.86, 6.48, 20.34], [1.87, 9.46, 21.33], [0.3, 7.48, 22.31], [-1.25, 5.47, 23.3], [1.88, 8.48, 24.3], [2.85, 3.5, 2.09], [2.83, 0.49, 3.09], [1.27, 2.5, 4.08], [2.86, 4.49, 5.06], [2.86, 1.5, 6.05], [1.3, 3.5, 7.03], [1.31, 0.51, 8.04], [2.91, 2.48, 9.02], [4.46, 4.55, 9.99], [1.39, 1.42, 11.01], [2.88, 3.55, 11.94], [3.11, 0.58, 13.18], [3.62, 3.46, 14.35], [1.86, 1.48, 15.36], [1.86, 4.46, 16.35], [3.44, 2.49, 17.37], [1.84, 0.51, 18.36], [1.86, 3.5, 19.34], [3.44, 1.5, 20.34], [3.45, 4.48, 21.33], [1.88, 2.5, 22.31], [0.32, 0.49, 23.3], [3.45, 3.5, 24.3], [4.42, 8.48, 2.09], [4.4, 5.47, 3.09], [2.85, 7.48, 4.08], [4.43, 9.47, 5.07], [4.44, 6.48, 6.05], [2.86, 8.48, 7.05], [2.89, 5.5, 8.03], [4.46, 7.5, 9.02], [6.02, 9.47, 9.99], [2.88, 6.48, 11.03], [4.18, 8.4, 11.97], [4.73, 5.66, 13.23], [4.62, 8.38, 14.66], [3.34, 6.39, 15.38], [3.36, 9.49, 16.47], [4.99, 7.46, 17.4], [3.42, 5.48, 18.36], [3.43, 8.47, 19.36], [5.01, 6.47, 20.35], [5.02, 9.46, 21.33], [3.45, 7.48, 22.31], [1.9, 5.47, 23.3], [5.03, 8.48, 24.3], [7.57, 8.48, 2.09], [7.56, 5.47, 3.09], [6.0, 7.48, 4.08], [7.58, 9.47, 5.06], [7.59, 6.48, 6.04], [6.02, 8.48, 7.05], [6.03, 5.5, 8.04], [7.62, 7.47, 8.99], [9.24, 9.5, 9.93], [6.06, 6.5, 11.01], [7.95, 8.39, 11.71], [7.87, 5.65, 13.17], [8.49, 8.38, 14.4], [6.54, 6.5, 15.38], [6.58, 9.46, 16.41], [8.15, 7.49, 17.36], [6.57, 5.5, 18.36], [6.59, 8.48, 19.34], [8.16, 6.48, 20.34], [8.18, 9.46, 21.32], [6.61, 7.48, 22.31], [5.05, 5.47, 23.3], [8.18, 8.48, 24.3], [-1.58, 6.44, 13.19], [-1.54, 4.03, 13.25]]}, "run_times": ["search for forms and paths on the learned potential PET-MAD, 32 runs (127 to 131 atoms): 1 to 3,125 s each on 8 vCPUs (AMD EPYC 9755).", "search for forms and paths on the learned potential PET-MAD, 2 runs (129 to 131 atoms): 1,210 to 1,428 s each on 16 vCPUs (Intel Xeon 6975P-C).", "force constants on the learned potential PET-MAD, from which DFT's optimiser starts, 14 runs (129 to 131 atoms): 34 to 202 s each on 8 vCPUs (AMD EPYC 9755).", "r²SCAN relaxations of forms, paths and saddles in the DFT code, 20 runs (129 to 131 atoms): 11 to 145 s each on one H100.", "r²SCAN single point, with a search for lower electronic states, in the DFT code, 21 runs (127 to 131 atoms): 31 to 55 s each on one H100.", "PBEsol stresses of the perfect crystal, for its lattice, in the DFT code (1 atoms): 5 s on 16 vCPUs (AMD EPYC).", "PBEsol single point, with a search for lower electronic states, in the DFT code, 13 runs (127 to 131 atoms): 20 to 32 s each on one H100.", "RPBE stresses of the perfect crystal, for its lattice, in the DFT code (1 atoms): 4 s on 16 vCPUs (AMD EPYC).", "RPBE single point, with a search for lower electronic states, in the DFT code, 13 runs (127 to 131 atoms): 16 to 29 s each on one H100.", "r²SCAN single point, with a search for lower electronic states, in the DFT code, 2 runs (128 to 130 atoms): 265 to 606 s each on 16 vCPUs (AMD EPYC).", "PBEsol single point, with a search for lower electronic states, in the DFT code, 2 runs (128 to 130 atoms): 200 to 306 s each on 16 vCPUs (AMD EPYC).", "RPBE single point, with a search for lower electronic states, in the DFT code, 2 runs (128 to 130 atoms): 136 to 324 s each on 16 vCPUs (AMD EPYC).", "r²SCAN relaxations of forms, paths and saddles in the DFT code, 16 runs (127 to 129 atoms): 251 to 1,438 s each on 8 vCPUs (AMD EPYC 9755).", "r²SCAN relaxations of forms, paths and saddles in the DFT code, in which at least one calculation stopped for want of memory: 308 s on 8 vCPUs (AMD EPYC 9755).", "r²SCAN relaxations of forms, paths and saddles in the DFT code (129 atoms): 1,036 s on 16 vCPUs (Intel Xeon 6975P-C)."]}